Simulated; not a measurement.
{"formula": "Cs3Na2ZnF9", "space_group": "P-3m1", "property": "magnetocrystalline anisotropy and orbital moments", "method": {"name": "r²SCAN with spin–orbit coupling, by second variation with a local stand-in for r²SCAN's exchange–correlation kernel in the spins' response", "program": "dft", "known_error": "On 20 ferromagnetic metals in our tests, given their measured structures and orders, it had the measured easy direction for 15 and the anisotropy constant within a factor of two for 10, but another order can reverse its sign."}, "notes": ["These values belong to the calculated collinear order, which may well not be the real one, and another order would have others.", "The finest k-mesh has 1,152 points, with 143 empty bands and a smearing of 0.1 eV.", "An element's sites are numbered as they come in the structure.", "The remaining notes are on the crystal's structure and ground state.", "Without a U, r²SCAN can turn an insulating oxide or halide with moments into a metal.", "r²SCAN can give a metal moments that are too large, or that the real one lacks, and can choose the wrong order."], "caution": "The crystal's structure or ground state is in some doubt; see the notes after the results.", "structure": {"cell": {"a": 6.173, "c": 7.702}, "sites": [["Cs", "1a", 0, 0, 0], ["Cs", "2d", "1/3", "2/3", 0.3215], ["Na", "2d", "1/3", "2/3", 0.8206], ["Zn", "1b", 0, 0, 0.5], ["F", "3e", 0.5, 0, 0], ["F", "6i", 0.1485, 0.8515, 0.6437]], "relaxed_in": "r²SCAN", "starting_structure": "a calculated one from the Alexandria database"}, "values": {"anisotropy_constant_MJ_per_m3": null}, "ground_state": {"method": "r²SCAN", "program": "dft", "energy_above_hull_meV_per_atom": 32, "magnetic_order": "ferromagnetic"}, "notes_on_the_results": {"notes": ["None of the figures below is given as a value, since it is an oxide or a halide that comes out as a metal, which is often false and then spoils the anisotropy.", "Spin–orbit coupling is added to the collinear state by second variation. In r²SCAN the spin moments within atomic spheres are Zn 0.32, F1 0.23, F2 0.16 μB. The net spin moment gives μ₀M = 0.09 T.", "The easy axis comes out as c. Spins at right angles to it, along a, cost 0.44 meV per magnetic atom more, so K = 0.279 MJ/m³, to within about 0.040 from the k-points and their smearing.", "Orbital moments within atomic spheres, in second variation, with the spins along c and then along a, and positive where parallel to the atom's spin: Zn 0.023 and 0.021; F1 0.029 and 0.013 μB.", "The remaining notes are on the crystal's structure and ground state.", "The Zn ions lie on a symmetry axis and, by a rough count from the net moment, may have their d level partly filled. Uniform strains that split it led to no clearly lower state, but no run started from a Jahn–Teller distortion that alternates from ion to ion. So r²SCAN could have missed a gap that needs such a distortion, or an order of the orbitals or charges.", "The ground state's Fermi level lies about 0.2 eV below a gap of about 7.3 eV, with 2 holes between them for every 15 atoms."]}, "run_times": {"this_property": ["r²SCAN single point with force-theorem magnetic anisotropy, 2 runs (15 atoms, 144 k-points, spin-polarised): 27 s and 2.6 min (1,152-point k-mesh for the non-self-consistent bands) on 16 vCPUs (Intel Xeon).", "pymatgen, Ewald sums of magnetic dipoles: 1 s on 4 vCPUs (AMD EPYC).", "Together these used 49 vCPU-minutes."]}}